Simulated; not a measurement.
{"formula": "C6H6LiNO4", "space_group": "P2_1/c", "property": "electric field gradients and quadrupole couplings", "method": {"name": "r²SCAN+rVV10", "program": "dft", "known_error": "In our tests on 74 crystals, 83 quadrupole couplings of various elements lay typically 10% from the measured ones, and within 25% four times in five, though small ones can be far off."}, "notes": ["The gradients are for atoms at rest. Vzz is the tensor's principal value of largest size. A coupling is the size of eQVzz/h, for the isotope's tabulated quadrupole moment Q (Stone, IAEA, INDC(NDS)-0833, 2021). A site's number counts its element's sites in the structure's order.", "Our tests had no ²H, and no ¹⁴N in a molecule. Where water or a CH₃, NH₃ or NH₄ group turns, a measured coupling is an average, and can be far smaller.", "The remaining notes are on the crystal's structure and ground state.", "The gap in r²SCAN+rVV10 is typically 20 to 30% too narrow, by our tests."], "caution": "Some of these results are doubtful; see the notes after them.", "values": {"sites": {"Li": {"Vzz_1e21_V_per_m2": -0.066, "asymmetry": 0.43, "isotope": "7Li", "quadrupole_coupling_size_MHz": 0.064, "highest_NQR_line_MHz": 0.033}, "C1": {"Vzz_1e21_V_per_m2": 3.55, "asymmetry": 0.19}, "C2": {"Vzz_1e21_V_per_m2": 2.92, "asymmetry": 0.19}, "C3": {"Vzz_1e21_V_per_m2": 3.57, "asymmetry": 0.27}, "C4": {"Vzz_1e21_V_per_m2": 3.18, "asymmetry": 0.14}, "C5": {"Vzz_1e21_V_per_m2": -3.18, "asymmetry": 0.18}, "C6": {"Vzz_1e21_V_per_m2": -2.81, "asymmetry": 0.03}, "O1": {"Vzz_1e21_V_per_m2": -13.5, "asymmetry": 0.44, "isotope": "17O", "quadrupole_coupling_size_MHz": 8.33, "highest_NQR_line_MHz": 2.41}, "O2": {"Vzz_1e21_V_per_m2": -12.8, "asymmetry": 0.64, "isotope": "17O", "quadrupole_coupling_size_MHz": 7.92, "highest_NQR_line_MHz": 2.22}, "O3": {"Vzz_1e21_V_per_m2": -13.1, "asymmetry": 0.82, "isotope": "17O", "quadrupole_coupling_size_MHz": 8.13, "highest_NQR_line_MHz": 2.22}, "O4": {"Vzz_1e21_V_per_m2": 26.0, "asymmetry": 0.34, "isotope": "17O", "quadrupole_coupling_size_MHz": 16.1, "highest_NQR_line_MHz": 4.73}, "N": {"Vzz_1e21_V_per_m2": 4.03, "asymmetry": 0.05, "Vzz_axis": "towards a neighbouring O", "isotope": "14N", "quadrupole_coupling_size_MHz": 1.99, "highest_NQR_line_MHz": 1.52}, "H1": {"Vzz_1e21_V_per_m2": 2.59, "asymmetry": 0.05, "isotope": "2H", "quadrupole_coupling_size_MHz": 0.179, "highest_NQR_line_MHz": 0.137}, "H2": {"Vzz_1e21_V_per_m2": 2.83, "asymmetry": 0.05, "isotope": "2H", "quadrupole_coupling_size_MHz": 0.196, "highest_NQR_line_MHz": 0.149}, "H3": {"Vzz_1e21_V_per_m2": 2.72, "asymmetry": 0.09, "isotope": "2H", "quadrupole_coupling_size_MHz": 0.188, "highest_NQR_line_MHz": 0.145}, "H4": {"Vzz_1e21_V_per_m2": 3.34, "asymmetry": 0.14, "isotope": "2H", "quadrupole_coupling_size_MHz": 0.231, "highest_NQR_line_MHz": 0.181}, "H5": {"Vzz_1e21_V_per_m2": 3.42, "asymmetry": 0.13, "isotope": "2H", "quadrupole_coupling_size_MHz": 0.237, "highest_NQR_line_MHz": 0.185}, "H6": {"Vzz_1e21_V_per_m2": 2.8, "asymmetry": 0.09, "isotope": "2H", "quadrupole_coupling_size_MHz": 0.193, "highest_NQR_line_MHz": 0.149}}}, "structure": {"cell": {"a": 8.541, "b": 9.93, "c": 7.865, "beta": 89.1}, "sites": [["Li", "4e", 0.0888, 0.1005, 0.0591], ["C", "4e", 0.0506, 0.6518, 0.772], ["C", "4e", 0.1701, 0.6086, 0.8992], ["C", "4e", 0.1883, 0.0268, 0.4401], ["C", "4e", 0.2618, 0.7024, 0.9841], ["C", "4e", 0.2903, 0.0648, 0.5645], ["C", "4e", 0.367, 0.6607, 0.1042], ["O", "4e", 0.0116, 0.2355, 0.2064], ["O", "4e", 0.0201, 0.571, 0.6532], ["O", "4e", 0.3139, 0.1107, 0.0375], ["O", "4e", 0.4735, 0.012, 0.7635], ["N", "4e", 0.3778, 0.5283, 0.1453], ["H", "4e", 0.1204, 0.1044, 0.3779], ["H", "4e", 0.2509, 0.6908, 0.4584], ["H", "4e", 0.3079, 0.168, 0.6039], ["H", "4e", 0.3669, 0.0817, 0.9319], ["H", "4e", 0.383, 0.077, 0.1262], ["H", "4e", 0.4427, 0.7276, 0.1739]], "relaxed_in": "r²SCAN+rVV10", "starting_structure": "a measured one from the Crystallography Open Database"}, "ground_state": {"method": "r²SCAN+rVV10", "program": "dft", "energy_above_hull_meV_per_atom": 256, "magnetic_order": "none"}, "notes_on_the_results": {"notes": ["Among the atoms of N, Vzz lies along 2 different directions.", "By Löwdin's projections, N's p orbital along the axis of Vzz holds 1.03 electrons, and the two across it 1.26 each on average. These counts move charge from anions to cations, so they compare only between sites with like neighbours, and to about 0.03 electron. In our tests such counts followed large changes of a gradient, but not always those of about 10%.", "Where the asymmetry is near 1, Vzz's sign and axis say little."]}, "run_times": {"this_property": ["r²SCAN+rVV10 single point with electric field gradients (72 atoms, 60 k-points): 24 s on 16 vCPUs (AMD EPYC).", "r²SCAN+rVV10 single point (72 atoms, 60 k-points): 39 s on 16 vCPUs (AMD EPYC).", "Together these used 17 vCPU-minutes."]}}